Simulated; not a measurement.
{"material": "amorphous Y₂₆Zr₂₆La₂₅Hf₂₃ oxide", "family": "amorphous high-κ oxides", "design": {"base": "Zr", "second": "Hf", "second_percent": 23, "third": "La", "third_percent": 25, "fourth": "Y", "fourth_percent": 26, "nitrogen": 0}, "nominal_atomic_percent": {"Hf": 8.38, "La": 9.11, "O": 63.57, "Y": 9.47, "Zr": 9.47}, "method": "One cell of this glass, which learned potentials quenched from the melt and DFT then relaxed. One cell's values scatter about the glass's. Springs kept the hot anions from pairing. So fast a quench leaves more disorder than a real glass has, and the composition may really crystallise or unmix. VASP then calculated the cells in r²SCAN+rVV10 at one k-point, without spin. A cell counts as relaxed if no force is over 0.15 eV/Å. A learned potential proposes how the ions follow a strain or a field, and directions in which it slides are pinned. That can leave one cell's modulus a fifth too high. The moduli are Voigt's averages, an upper bound. Neighbours are counted within 1.32 times the cation's usual distance to its three nearest anions, and their means are over the cations. The mean bond length averages each kind of bond's median. The formation energy is from the elements' crystals and molecules, whose runs had their own cutoff and k-meshes, with no correction. The electrons' responses are plain r²SCAN's. The spectrum is of independent electrons on a finer mesh, with the empty bands raised by HSE06's shift. Tauc's line is fitted where α is 30,000 to 200,000 per cm, and no gap is given where it ends well below the cells' lowest transitions. The index is at 633 nm, from ε∞ in a finite field, with that spectrum's dispersion.", "check_against_measurements": {"summary": "Against measurements on dense films and bulk glasses of oxides and oxynitrides, this method's mean error, and its root-mean-square error in a change, were: density 1% low and 5% (45 cases); Young's modulus 18% low and 21% (29 cases); index 1% high and 3% (34 cases); dielectric constant κ 3% low and 37% (76 cases); Tauc gap 13% low and 23% (31 cases, and 1 with no value). Over amorphous materials of all sorts, they were 1% high and 2% for 50 bond lengths, and 1% high and 13% for 53 coordination numbers. No formation energy or thermal conductivity was compared.", "properties": {"density": {"bar": "met", "least_change_taken_as_resolved": "12%"}, "Young's modulus": {"bar": "missed, with an error in a change of 21% (23% among films), against a bar of 11% and 64% for predicting no change", "least_change_taken_as_resolved": "26%"}, "refractive index": {"bar": "missed, with an error in a change of 4.1% among films, against a bar of 3.5% and 19% for predicting no change", "least_change_taken_as_resolved": "7%"}, "dielectric constant κ": {"bar": "missed, with an error in a change of 37% (45% among films), against a bar of 15% and 90% for predicting no change", "least_change_taken_as_resolved": "57%"}, "Tauc gap": {"bar": "missed, with an error in a change of 23%, against a bar of 9% and 39% for predicting no change", "least_change_taken_as_resolved": "26%"}, "mean bond length": {"bar": "missed, with an error in a change of 2.7% among films, against a bar of 2% and 22% for predicting no change", "least_change_taken_as_resolved": "4%"}, "mean coordination number": {"bar": "missed, with an error in a change of 13% (15% among films), against a bar of 10% and 69% for predicting no change", "least_change_taken_as_resolved": "17%"}}}, "atoms_in_the_cell": {"Hf": 9, "La": 9, "O": 63, "Y": 9, "Zr": 9}, "density_g_per_cm3": 6.623, "youngs_modulus_gpa": 108.597, "mean_coordination": 6.389, "mean_bond_length_angstrom": 2.256, "formation_energy_ev_per_atom": -3.753, "static_dielectric_constant": 22.905, "refractive_index": 2.088, "tauc_gap_ev": 5.126, "bulk_modulus_gpa": 79.618, "shear_modulus_gpa": 42.665, "electronic_dielectric_constant": 4.225, "hse06_gap_between_levels_at_gamma_ev": 4.908, "failures": [], "structure_from_the_learned_potential": {"cubic_cell_side_angstrom": 11.143, "positions_angstrom": {"Hf": [[0.472, 10.73, 8.016], [8.517, 10.69, 2.804], [8.615, 2.757, 4.717], [2.73, 0.263, 2.555], [7.496, 8.663, 8.96], [2.799, 1.086, 10.019], [10.686, 4.44, 7.242], [4.987, 6.624, 7.887], [11.141, 2.076, 2.895]], "La": [[8.206, 6.394, 6.169], [2.722, 8.537, 10.268], [3.237, 9.85, 6.156], [2.874, 3.509, 1.452], [5.429, 3.273, 7.678], [5.472, 1.086, 4.508], [8.862, 7.566, 1.178], [4.374, 5.05, 4.87], [7.314, 4.604, 2.184]], "O": [[9.926, 0.29, 7.304], [4.611, 0.86, 2.241], [5.627, 5.099, 9.496], [9.373, 1.173, 3.672], [1.367, 3.515, 7.319], [6.942, 6.279, 0.305], [10.498, 1.607, 1.008], [6.788, 3.226, 4.037], [3.818, 7.435, 6.407], [3.684, 5.006, 7.368], [9.179, 8.354, 7.447], [4.513, 8.08, 0.65], [5.017, 4.434, 1.217], [4.703, 9.324, 3.171], [9.6, 9.418, 4.116], [8.86, 1.062, 10.07], [5.231, 8.515, 8.686], [4.172, 2.851, 5.582], [7.315, 9.031, 2.101], [4.88, 0.121, 6.638], [7.941, 3.605, 11.122], [7.624, 3.747, 8.36], [1.301, 4.294, 10.583], [0.698, 7.389, 10.487], [0.958, 8.745, 7.472], [6.974, 8.291, 5.654], [7.336, 0.551, 1.523], [2.111, 2.263, 3.212], [2.722, 6.223, 1.296], [5.992, 5.445, 6.423], [10.729, 6.077, 5.766], [7.43, 10.338, 7.898], [9.333, 3.844, 3.09], [9.866, 5.413, 0.137], [3.418, 2.832, 9.295], [7.779, 6.636, 3.383], [9.538, 5.722, 8.386], [2.302, 1.333, 0.752], [3.49, 6.41, 9.599], [0.704, 0.809, 9.727], [2.894, 10.49, 8.937], [4.959, 6.759, 3.322], [7.114, 10.513, 4.235], [6.527, 1.536, 8.832], [10.105, 2.995, 8.579], [3.181, 0.261, 4.493], [2.321, 9.495, 1.64], [0.906, 5.979, 8.073], [0.604, 4.042, 1.95], [10.711, 9.628, 9.588], [7.754, 1.519, 6.153], [11.047, 6.937, 2.324], [0.675, 0.159, 3.045], [0.005, 2.963, 4.79], [2.033, 8.281, 4.189], [6.835, 9.806, 10.462], [7.065, 6.771, 8.315], [8.923, 7.678, 10.03], [1.664, 0.423, 6.708], [9.905, 9.851, 1.355], [2.087, 5.327, 4.571], [4.682, 0.508, 10.634], [9.044, 4.076, 6.106]], "Y": [[1.677, 6.897, 6.092], [5.614, 10.163, 1.127], [6.848, 1.717, 10.961], [8.459, 10.099, 6.032], [2.046, 2.193, 5.534], [11.103, 5.117, 3.833], [0.297, 9.144, 3.058], [5.403, 10.763, 8.671], [10.26, 3.268, 10.775]], "Zr": [[4.92, 6.071, 0.065], [2.334, 4.589, 8.76], [8.5, 1.738, 8.063], [3.38, 7.872, 2.61], [6.446, 8.22, 3.771], [10.598, 7.58, 8.722], [7.824, 5.273, 9.651], [0.663, 5.902, 0.678], [10.281, 11.106, 10.907]]}}, "structure_relaxed_by_dft": {"cubic_cell_side_angstrom": 11.121, "positions_angstrom": {"Hf": [[0.478, 10.69, 8.014], [8.511, 10.667, 2.8], [8.569, 2.755, 4.71], [2.711, 0.268, 2.532], [7.501, 8.665, 8.913], [2.766, 1.075, 9.991], [10.666, 4.404, 7.219], [4.997, 6.62, 7.856], [11.097, 2.081, 2.905]], "La": [[8.221, 6.414, 6.14], [2.704, 8.523, 10.262], [3.234, 9.832, 6.143], [2.862, 3.498, 1.439], [5.436, 3.26, 7.653], [5.456, 1.08, 4.48], [8.853, 7.568, 1.15], [4.398, 5.027, 4.838], [7.315, 4.619, 2.177]], "O": [[9.912, 0.301, 7.296], [4.598, 0.884, 2.21], [5.63, 5.098, 9.469], [9.351, 1.145, 3.725], [1.385, 3.502, 7.295], [6.921, 6.283, 0.325], [10.459, 1.588, 1.034], [6.751, 3.231, 4.007], [3.834, 7.437, 6.38], [3.674, 5.016, 7.326], [9.163, 8.373, 7.432], [4.511, 8.064, 0.641], [5.026, 4.376, 1.201], [4.699, 9.301, 3.158], [9.575, 9.385, 4.122], [8.82, 1.112, 10.091], [5.254, 8.519, 8.642], [4.18, 2.843, 5.559], [7.312, 9.006, 2.108], [4.867, 0.156, 6.646], [7.911, 3.618, 0.002], [7.633, 3.728, 8.351], [1.303, 4.259, 10.559], [0.689, 7.37, 10.459], [0.966, 8.7, 7.473], [6.93, 8.304, 5.688], [7.328, 0.556, 1.529], [2.094, 2.257, 3.199], [2.727, 6.202, 1.272], [5.998, 5.424, 6.406], [10.735, 6.081, 5.756], [7.459, 10.408, 7.915], [9.328, 3.772, 3.054], [9.838, 5.397, 0.111], [3.43, 2.808, 9.273], [7.788, 6.622, 3.442], [9.523, 5.71, 8.339], [2.271, 1.321, 0.743], [3.493, 6.41, 9.562], [0.677, 0.811, 9.715], [2.819, 10.461, 8.894], [4.971, 6.732, 3.275], [7.095, 10.481, 4.223], [6.478, 1.555, 8.881], [10.093, 2.968, 8.543], [3.177, 0.266, 4.471], [2.312, 9.468, 1.633], [0.906, 5.94, 8.066], [0.588, 4.036, 1.94], [10.656, 9.603, 9.575], [7.699, 1.541, 6.15], [11.019, 6.917, 2.31], [0.669, 0.153, 3.06], [0.009, 2.973, 4.801], [2.043, 8.266, 4.197], [6.868, 9.767, 10.454], [7.062, 6.763, 8.285], [8.891, 7.622, 9.986], [1.626, 0.408, 6.667], [9.891, 9.823, 1.369], [2.098, 5.324, 4.518], [4.624, 0.44, 10.621], [9.03, 4.106, 6.048]], "Y": [[1.704, 6.851, 6.088], [5.612, 10.129, 1.119], [6.761, 1.782, 11.002], [8.455, 10.117, 6.016], [2.051, 2.178, 5.517], [11.072, 5.116, 3.829], [0.301, 9.116, 3.076], [5.397, 10.753, 8.66], [10.217, 3.231, 10.753]], "Zr": [[4.908, 6.054, 0.069], [2.344, 4.573, 8.741], [8.458, 1.694, 8.075], [3.374, 7.84, 2.606], [6.44, 8.212, 3.787], [10.593, 7.551, 8.697], [7.82, 5.282, 9.625], [0.654, 5.869, 0.672], [10.225, 11.083, 10.892]]}}, "run_times": ["melt and quench on the learned potential PET-MAD-S 1.6 (with VASP's single points, to correct its pressure), 6 runs (96 to 99 atoms): 7,397 to 14,167 s each on 4 vCPUs (AMD EPYC).", "r²SCAN+rVV10 relaxation in VASP, 6 runs (96 to 99 atoms): 425 to 1,231 s each on 16 vCPUs (AMD EPYC, Intel Xeon).", "r²SCAN response to a field in VASP, 4 runs (96 to 99 atoms): 2,444 to 4,095 s each on 16 vCPUs (AMD EPYC).", "r²SCAN+rVV10 force constants in VASP, 4 runs (96 to 99 atoms): 714 to 1,857 s each on 16 vCPUs (AMD EPYC, Intel Xeon).", "r²SCAN+rVV10 elastic constants in VASP, 6 runs (96 to 99 atoms): 1,288 to 3,634 s each on 16 vCPUs (AMD EPYC, Intel Xeon).", "HSE06 levels in VASP, 4 runs (96 to 99 atoms): 315 to 527 s each on 16 vCPUs (AMD EPYC, Intel Xeon).", "r²SCAN optical spectrum in VASP, 4 runs (96 to 99 atoms): 710 to 2,157 s each on 16 vCPUs (AMD EPYC, Intel Xeon)."]}